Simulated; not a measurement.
{"formula": "La4Si2O7Se3", "space_group": "I4_1/amd", "property": "vacancy", "of": {"defect": "Si vacancy", "charge": 0}, "method": {"name": "r²SCAN supercell, relaxed in a fixed cell", "program": "dft", "known_error": "In 25 pure metals the vacancy's energy was 0.3 eV from the measured one on average and up to 1.1 eV off, and five vacancies other than O's in compounds with a gap were 0.2 to 1.1 eV too low; no alloy or metallic compound was checked, and of magnetic compounds only two oxides, whose O vacancies were 0.3 and 0.9 eV too high."}, "notes": ["It is in a supercell of 64 atoms that repeats every 11.4 Å.", "In the compound the chemical potential of Si is at most its element's, and wherever it is lower, the vacancy costs less by as much.", "Only the neutral defect was calculated, though in a crystal with a gap a charged one may cost less.", "The remaining notes are on the crystal's structure and ground state.", "The gap in r²SCAN is typically 20 to 30% too narrow, by our tests."], "caution": "Some of these results are doubtful; see the notes after them.", "values": {"formation_energy_with_its_atom_put_in_its_element_eV": 8.92, "the_same_with_no_atom_moved_eV": 14.26, "element_as": "Si (space group Fd-3m)", "change_of_net_moment_muB": 0.0}, "structure": {"origin_choice": 2, "cell": {"a": 12.307, "c": 14.75}, "sites": [["La", "16g", 0.1719, 0.4219, 0.875], ["La", "16h", 0, 0.0094, 0.3343], ["Si", "16h", 0, 0.1266, 0.0944], ["O", "8e", 0, 0.25, 0.1376], ["O", "16h", 0, 0.0274, 0.1698], ["O", "32i", 0.1155, 0.1098, 0.0421], ["Se", "4a", 0, 0.75, 0.125], ["Se", "4b", 0, 0.25, 0.375], ["Se", "16f", 0.3529, 0, 0]], "relaxed_in": "r²SCAN", "starting_structure": "a calculated one from the Materials Project"}, "ground_state": {"method": "r²SCAN", "program": "dft", "energy_above_hull_meV_per_atom": 0, "magnetic_order": "none"}, "notes_on_the_results": {"notes": ["Relaxing moves the nearest atoms: 4 O by 0.25 to 0.94 Å outwards. The distances that shorten by 0.4 Å or more, to under 3.6 Å, are 1 La–O from 2.71 to 2.30 Å, 1 La–O from 3.29 to 2.40 Å, 1 La–Si from 3.54 to 3.11 Å, 1 Se–Se from 3.62 to 2.43 Å, 1 O–Se from 3.28 to 2.81 Å, 1 O–Se from 3.94 to 3.53 Å and 1 more, which may include new bonds. One further Se atom moves by 0.6 Å.", "The crystal's gap in r²SCAN is 2.71 eV, and the vacancy leaves 2.0 empty states in it, about 2.0 eV above the valence band, and 2.0 holes in the valence band or near it. Electrons or holes crowd the band of so small a cell, and an estimate of that, 0.45 eV, has been taken off the energy. Even so, the vacancy's energy can lie 0.5 eV from a lone one's.", "Many real oxides, nitrides and halides trap a hole on one or two anions beside a cation's vacancy, and a functional without exact exchange tends to spread it. So such a vacancy's empty levels may lie much deeper in the gap, and nothing here shows that it is a shallow acceptor.", "A learned potential (PET-OMat) gave DFT its first guess. It also pushed the atoms around this vacancy to look for other minima, and the lowest that it reached in that way led DFT to the form that counts. Such a search can miss a still lower one. Nine further starting structures for DFT had a new bond or two between the vacancy's anions, or one anion moved into the empty site. Those gave no clearly lower form. Also relaxed: the same site from its first guess, 0.14 eV higher, but 0.31 eV lower without our estimates for crowded bands (its largest move is O's 0.94 Å and its shortest new contact is La–O at 2.29 Å); the same site from a starting structure with bonded anions, 1.78 eV higher (its largest move is O's 1.27 Å and its shortest new contact is O–O at 1.46 Å); the same site from a starting structure with bonded anions, 2.33 eV higher (its largest move is O's 1.34 Å and its shortest new contact is O–O at 1.49 Å); the same site from a starting structure with bonded anions, 2.88 eV higher; the same site from a starting structure with bonded anions, 3.72 eV higher; the same site from a starting structure with bonded anions, 4.82 eV higher; the same site from a starting structure with bonded anions, 7.10 eV higher."]}, "run_times": {"this_property": ["The learned potential PET-OMat, relaxations of a supercell with a vacancy (63 atoms, 1 defect position): 78 s on 16 vCPUs (AMD EPYC).", "r²SCAN relaxation in a fixed cell, 17 runs (2×2×2 k-mesh): from 40 s (64 atoms, 8 steps) to 2.3 min (63 atoms, spin-polarised, 13 steps) on 16 vCPUs, summing to 23 min.", "r²SCAN single point, 26 runs: from 15 s (64 atoms, 16 k-points) to 55 s (63 atoms, 2×2×2 k-mesh, spin-polarised) on 16 vCPUs (AMD EPYC), summing to 17 min.", "r²SCAN single point (64 atoms, 2×2×2 k-mesh): 23 s on 4 vCPUs (AMD EPYC).", "r²SCAN single point (63 atoms, 2×2×2 k-mesh, spin-polarised): 2.1 min on 4 vCPUs (Intel Xeon).", "Together these used 11 vCPU-hours.", "Its runs, timed or not, include those on the perfect crystal, but not any shared ones behind its element's energy."]}}